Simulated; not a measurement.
{"series": "Nb adatoms at steps of Rh", "what_changes": "the step", "about": "These values are gathered from the members' own records, and the series may have further members that aren't given here. A pair of members is compared in the methods that have both. The methods disagree on it if two put it in opposite orders, each by more than any stated margin, and it's otherwise too close to tell if one is within that margin. Signs are counted likewise. A percentage is null where the mean size is within the margin. Agreement between methods doesn't show that they're right.", "quantities": [{"quantity": "barrier for hopping along the step's foot, in eV", "methods_and_checks": ["Plane-wave PAW in the DFT code. Sites and paths were searched on a learned potential that was corrected to each member's first method, and were converged in every semilocal one, while any hybrid's values are single points. The steps lie only four to six rows apart, and wider terraces weren't tried. That, the slab's thinness and its k-mesh can each move a small value by a large part of itself. A barrier for hopping is the highest saddle on the lowest route that was found from the adatom's lowest site to a copy of it, less that site's energy. Against 5 measured barriers along steps, r²SCAN+rVV10's median error is 35% (0.27 eV), and against 10 measured Ehrlich–Schwoebel barriers it is 0.15 eV (120% of their mean size), with 0.68 eV the worst. PBEsol's are 39% and 136%, and RPBE's 30% and 98%. Always guessing the median measured value would err by 18% and 0.05 eV (44%), so both miss our marks. It was noticed afterwards that one measured descent probably counts from a trap at the step's brink. Counted so, r²SCAN+rVV10's median error falls to 0.10 eV (85%), which still misses. Real steps have kinks, at which descent can be easier."], "members": [{"member": "a B step (with a triangular microfacet) of Rh(111)", "note": "Its own record lists a doubt, and the adatom is only metastable on the surface.", "PBEsol": 0.434, "r²SCAN+rVV10": 0.424, "RPBE": 0.352}, {"member": "a close-packed step of Rh(100)", "note": "Its own record lists a doubt.", "PBEsol": 0.84, "r²SCAN+rVV10": 0.846, "RPBE": 0.785}, {"member": "an A step (with a square microfacet) of Rh(111)", "note": "Its own record lists a doubt.", "PBEsol": 0.648, "r²SCAN+rVV10": 0.623, "RPBE": 0.614}], "agreement": {"margin": 0.02, "all methods": {"on_each_member's_sign": {"agree": 3, "disagree": 0}, "on_each_pair's_order": {"agree": 3, "disagree": 0}}, "r²SCAN+rVV10 against PBEsol": {"on_each_member's_sign": {"agree": 3, "disagree": 0}, "on_each_pair's_order": {"agree": 3, "disagree": 0}, "mean_difference": -0.00967, "mean_absolute_difference_as_percent_of_the_mean_size": 2.1, "mean_absolute_difference_in_changes_between_members_as_percent_of_their_mean_size": 7.6}, "RPBE against PBEsol": {"on_each_member's_sign": {"agree": 3, "disagree": 0}, "on_each_pair's_order": {"agree": 3, "disagree": 0}, "mean_difference": -0.057, "mean_absolute_difference_as_percent_of_the_mean_size": 8.9, "mean_absolute_difference_in_changes_between_members_as_percent_of_their_mean_size": 11.8}}}, {"quantity": "Ehrlich–Schwoebel barrier, by a hop, in eV", "methods_and_checks": ["Plane-wave PAW in the DFT code. Sites and paths were searched on a learned potential that was corrected to each member's first method, and were converged in every semilocal one, while any hybrid's values are single points. The steps lie only four to six rows apart, and wider terraces weren't tried. That, the slab's thinness and its k-mesh can each move a small value by a large part of itself. An Ehrlich–Schwoebel barrier is the descent's saddle less that of the terrace's hop. Against 5 measured barriers along steps, r²SCAN+rVV10's median error is 35% (0.27 eV), and against 10 measured Ehrlich–Schwoebel barriers it is 0.15 eV (120% of their mean size), with 0.68 eV the worst. PBEsol's are 39% and 136%, and RPBE's 30% and 98%. Always guessing the median measured value would err by 18% and 0.05 eV (44%), so both miss our marks. It was noticed afterwards that one measured descent probably counts from a trap at the step's brink. Counted so, r²SCAN+rVV10's median error falls to 0.10 eV (85%), which still misses. Real steps have kinks, at which descent can be easier."], "members": [{"member": "a B step (with a triangular microfacet) of Rh(111)", "note": "Its own record lists a doubt, and the adatom is only metastable on the surface.", "PBEsol": 0.882, "r²SCAN+rVV10": 0.911, "RPBE": 0.824}, {"member": "a close-packed step of Rh(100)", "note": "Its own record lists a doubt.", "PBEsol": 1.004, "r²SCAN+rVV10": 1.05, "RPBE": 0.886}, {"member": "an A step (with a square microfacet) of Rh(111)", "note": "Its own record lists a doubt.", "PBEsol": 0.998, "r²SCAN+rVV10": 1.005, "RPBE": 0.914}], "agreement": {"margin": 0.02, "all methods": {"on_each_member's_sign": {"agree": 3, "disagree": 0}, "on_each_pair's_order": {"agree": 2, "disagree": 1}}, "r²SCAN+rVV10 against PBEsol": {"on_each_member's_sign": {"agree": 3, "disagree": 0}, "on_each_pair's_order": {"agree": 2, "disagree": 0, "too_close_to_tell": 1}, "mean_difference": 0.0273, "mean_absolute_difference_as_percent_of_the_mean_size": 2.8, "mean_absolute_difference_in_changes_between_members_as_percent_of_their_mean_size": 32.0}, "RPBE against PBEsol": {"on_each_member's_sign": {"agree": 3, "disagree": 0}, "on_each_pair's_order": {"agree": 2, "disagree": 0, "too_close_to_tell": 1}, "mean_difference": -0.0867, "mean_absolute_difference_as_percent_of_the_mean_size": 9.0, "mean_absolute_difference_in_changes_between_members_as_percent_of_their_mean_size": 49.2}}}, {"quantity": "Ehrlich–Schwoebel barrier, by exchange, in eV", "methods_and_checks": ["Plane-wave PAW in the DFT code. Sites and paths were searched on a learned potential that was corrected to each member's first method, and were converged in every semilocal one, while any hybrid's values are single points. The steps lie only four to six rows apart, and wider terraces weren't tried. That, the slab's thinness and its k-mesh can each move a small value by a large part of itself. An Ehrlich–Schwoebel barrier is the descent's saddle less that of the terrace's hop. Against 5 measured barriers along steps, r²SCAN+rVV10's median error is 35% (0.27 eV), and against 10 measured Ehrlich–Schwoebel barriers it is 0.15 eV (120% of their mean size), with 0.68 eV the worst. PBEsol's are 39% and 136%, and RPBE's 30% and 98%. Always guessing the median measured value would err by 18% and 0.05 eV (44%), so both miss our marks. It was noticed afterwards that one measured descent probably counts from a trap at the step's brink. Counted so, r²SCAN+rVV10's median error falls to 0.10 eV (85%), which still misses. Real steps have kinks, at which descent can be easier."], "members": [{"member": "a B step (with a triangular microfacet) of Rh(111)", "note": "Its own record lists a doubt, and the adatom is only metastable on the surface.", "PBEsol": 0.285, "r²SCAN+rVV10": 0.289, "RPBE": 0.226}, {"member": "a close-packed step of Rh(100)", "note": "Its own record lists a doubt.", "PBEsol": -0.062, "r²SCAN+rVV10": -0.083, "RPBE": -0.16}, {"member": "an A step (with a square microfacet) of Rh(111)", "note": "Its own record lists a doubt.", "PBEsol": 0.145, "r²SCAN+rVV10": 0.154, "RPBE": 0.133}], "agreement": {"margin": 0.02, "all methods": {"on_each_member's_sign": {"agree": 3, "disagree": 0}, "on_each_pair's_order": {"agree": 3, "disagree": 0}}, "r²SCAN+rVV10 against PBEsol": {"on_each_member's_sign": {"agree": 3, "disagree": 0}, "on_each_pair's_order": {"agree": 3, "disagree": 0}, "mean_difference": -0.00267, "mean_absolute_difference_as_percent_of_the_mean_size": 6.9, "mean_absolute_difference_in_changes_between_members_as_percent_of_their_mean_size": 8.6}, "RPBE against PBEsol": {"on_each_member's_sign": {"agree": 3, "disagree": 0}, "on_each_pair's_order": {"agree": 3, "disagree": 0}, "mean_difference": -0.0563, "mean_absolute_difference_as_percent_of_the_mean_size": 34.3, "mean_absolute_difference_in_changes_between_members_as_percent_of_their_mean_size": 24.8}}}, {"quantity": "energy at the step's foot, from the terrace, in eV", "methods_and_checks": ["Plane-wave PAW in the DFT code. Sites and paths were searched on a learned potential that was corrected to each member's first method, and were converged in every semilocal one, while any hybrid's values are single points. The steps lie only four to six rows apart, and wider terraces weren't tried. That, the slab's thinness and its k-mesh can each move a small value by a large part of itself. It is negative where the step's foot binds the adatom more strongly than the terrace does. It wasn't checked against measurements."], "members": [{"member": "a B step (with a triangular microfacet) of Rh(111)", "note": "Its own record lists a doubt, and the adatom is only metastable on the surface.", "PBEsol": -0.89, "r²SCAN+rVV10": -0.864, "RPBE": -0.707}, {"member": "a close-packed step of Rh(100)", "note": "Its own record lists a doubt.", "PBEsol": -0.442, "r²SCAN+rVV10": -0.409, "RPBE": -0.341}, {"member": "an A step (with a square microfacet) of Rh(111)", "note": "Its own record lists a doubt.", "PBEsol": -1.154, "r²SCAN+rVV10": -1.135, "RPBE": -0.971}], "agreement": {"margin": 0.02, "all methods": {"on_each_member's_sign": {"agree": 3, "disagree": 0}, "on_each_pair's_order": {"agree": 3, "disagree": 0}}, "r²SCAN+rVV10 against PBEsol": {"on_each_member's_sign": {"agree": 3, "disagree": 0}, "on_each_pair's_order": {"agree": 3, "disagree": 0}, "mean_difference": 0.026, "mean_absolute_difference_as_percent_of_the_mean_size": 3.1, "mean_absolute_difference_in_changes_between_members_as_percent_of_their_mean_size": 2.0}, "RPBE against PBEsol": {"on_each_member's_sign": {"agree": 3, "disagree": 0}, "on_each_pair's_order": {"agree": 3, "disagree": 0}, "mean_difference": 0.156, "mean_absolute_difference_as_percent_of_the_mean_size": 18.8, "mean_absolute_difference_in_changes_between_members_as_percent_of_their_mean_size": 11.5}}}, {"quantity": "adsorption energy at the step's foot, in eV", "methods_and_checks": ["Plane-wave PAW in the DFT code. Sites and paths were searched on a learned potential that was corrected to each member's first method, and were converged in every semilocal one, while any hybrid's values are single points. The steps lie only four to six rows apart, and wider terraces weren't tried. That, the slab's thinness and its k-mesh can each move a small value by a large part of itself. An adsorption energy is from the clean slab and the free atom, and is negative where the atom binds. Against 26 measured adsorption energies of metal atoms, nearly all on metals, r²SCAN+rVV10's median error is 26% (0.53 eV; always guessing the measured median gives 15%), and it binds too strongly in 21. That misses our mark of 10%."], "members": [{"member": "a B step (with a triangular microfacet) of Rh(111)", "note": "Its own record lists a doubt, and the adatom is only metastable on the surface.", "PBEsol": -8.537, "r²SCAN+rVV10": -7.724, "RPBE": -7.074}, {"member": "a close-packed step of Rh(100)", "note": "Its own record lists a doubt.", "PBEsol": -8.908, "r²SCAN+rVV10": -8.106, "RPBE": -7.451}, {"member": "an A step (with a square microfacet) of Rh(111)", "note": "Its own record lists a doubt.", "PBEsol": -8.856, "r²SCAN+rVV10": -8.021, "RPBE": -7.383}], "agreement": {"margin": 0.02, "all methods": {"on_each_member's_sign": {"agree": 3, "disagree": 0}, "on_each_pair's_order": {"agree": 3, "disagree": 0}}, "r²SCAN+rVV10 against PBEsol": {"on_each_member's_sign": {"agree": 3, "disagree": 0}, "on_each_pair's_order": {"agree": 3, "disagree": 0}, "mean_difference": 0.817, "mean_absolute_difference_as_percent_of_the_mean_size": 9.3, "mean_absolute_difference_in_changes_between_members_as_percent_of_their_mean_size": 8.9}, "RPBE against PBEsol": {"on_each_member's_sign": {"agree": 3, "disagree": 0}, "on_each_pair's_order": {"agree": 3, "disagree": 0}, "mean_difference": 1.46, "mean_absolute_difference_as_percent_of_the_mean_size": 16.7, "mean_absolute_difference_in_changes_between_members_as_percent_of_their_mean_size": 4.3}}}]}